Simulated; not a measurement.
{"title": "HF splitting its H–F bond over Ga and NH, with a second HF as the proton's relay, on GaN(10-10), with one NH₂ on each top Ga and one H on each top N", "sort": "an etchant's dissociation", "process": "chemical etching, by neutral molecules or atoms in a vacuum, with no ions, light or solvent", "equation": "*Ga + *NH + HF(g) + HF(g) → *Ga–F + *NH–H + HF(g)", "notation": "A star marks an atom that is bound to the rest of the solid, a dot a dangling bond, and (g) one molecule or atom in the gas.", "surface": "GaN(10-10), with one NH₂ on each top Ga and one H on each top N.", "molecules": ["HF, hydrogen fluoride"], "series": [{"series": "A molecule parts over two of the surface's atoms (the etchant: HF; the surface: GaN(10-10), with one NH₂ on each top Ga and one H on each top N; the atoms to which its halves are drawn: Ga and NH)", "what_changes": "the proton's relay", "here": "HF"}, {"series": "A molecule parts over two of the surface's atoms (the etchant: HF; the proton's relay: HF; the atoms to which its halves are drawn: a cation and NH)", "what_changes": "the surface and its site", "here": "GaN(10-10), with one NH₂ on each top Ga and one H on each top N; Ga and NH"}], "method": {"slab": "The slab was cut from the bulk crystal, with 4 bilayers and the same ending on its back. That and the lowest 2 bilayers are held. The best arrangements from annealing with the learned potential PET-MAD-S were at most 0.01 eV lower in DFT. For this record DFT relaxed all but the 72 held atoms of the slab's 144 (Ga₄₈N₆₀H₃₆), in a periodic cell of 10.85 by 10.35 Å at 118° (0.99 nm²) that is 27.5 Å high. The cell's sides and the held atoms' places were set beforehand, with our DFT code, another plane-wave PAW code.", "dft": "Plane-wave PAW DFT in VASP 6.6.1, with a cutoff of 500 eV, the Γ point alone, Gaussian smearing of 0.01 eV and a dipole correction. Each gas is one molecule in a box, at the same cutoff. The PAW datasets are VASP's F_GW_new, Ga_d, H_GW and N_GW_new, whose projectors are applied in real space on slabs. Structures were converged on r²SCAN+rVV10's own forces, to 0.03 eV/Å unless a doubt says otherwise, by our optimiser, in which a learned potential only chooses the next point. Each energy is then a single point from a fresh start, with its total moment held at a whole number. Where a closed shell on a slab had orbitals that polarise easily, or a narrow gap, a start with opposed moments was tried too, and a triplet if that won, if the gap was narrow or, in r²SCAN+rVV10, if one atom had filled and empty levels close together. A molecule with a small gap was tried at other total moments. Other methods began from r²SCAN+rVV10's moments, and on a slab kept an open shell's total. The lowest state is given, and that search can miss a lower one. The values in HSE06-D3(BJ), rev-vdW-DF2 and RPBE are such single points on r²SCAN+rVV10's structures, and not those methods' own minima or saddles. RPBE has no dispersion term, so can put a state that dispersion binds, as it does a large adsorbed molecule, far too high. Short launches in RPBE start each run, seed its spins, and print the charges of r²SCAN+rVV10's orbitals, which they then hold still. Their energies and forces, of which VASP can warn, aren't used. HSE06's exact exchange is on VASP's coarser grid (PRECFOCK = Fast), which by an estimate puts about 1% of such cases off by 0.02 to 0.05 eV, or over 10% of a small value.", "search": "Paths were searched with the potential PET-MAD (PET-MAD-S 1.6, learned from r²SCAN without spin), with D3(BJ) added. From 6 choices of reacting atoms it relaxed 179 poses with the bonds half made, tried to climb from 36 of them to saddles, and drove the bonds from 16 other starts, and found 9 paths, repeats included. The choices were of these sorts: over two bonded atoms; over two atoms that aren't bonded. 2 of the lowest paths were then tried in DFT. The record gives one that runs downhill from the gas if there is one, and otherwise the lowest, preferring those without side reactions. Each saddle has a negative curvature in DFT, and was followed down on both sides. A lower path, or another reaction altogether, may exist. Any barrier between the gas and the path's start wasn't searched for in DFT. Beside those counts, a second search from 40 new starts, with another learned potential, offered DFT no further path. The lowest product was also sought by a second search, from new starts.", "zero_point_terms": "They are harmonic, from the vibrations of 17 atoms at and around the reacting bonds, with all the others held. DFT's are from central differences of 0.03 Å, which soften the turning of an X–H, so that a free H₂'s or HF's reads up to about 200i cm⁻¹. "}, "known_errors": ["This sort of step hasn't been checked against measurements. Where 17 saddles from the same search were set against experiments, mostly for small molecules on silicon and metals, r²SCAN+rVV10's energy from the gas was off by 0.38 eV on average (70% of their mean size), and too low in 16. These checks, and any counts of repeated searches, are from calculations in our DFT code, another code. The quickest 26 of 28 steps that were searched afresh in both codes had the same sort of outcome, though in one a search found only a part of the path. Their r²SCAN+rVV10 barriers and other energies differed by a mean 0.018 eV (under 2%), and by at most 0.05 eV but for two reaction energies (0.13 and 0.28 eV), whose searches probably found different products. The other 2 weren't compared.", "In a random 44 steps with a whole barrier, a harder search from another seed moved that by a mean 0.04 eV (3%), and lowered no highest saddle by over 0.05 eV, but in two it found only a barrier 0.3 or 0.5 eV (5 or 48%) higher. Of eight with a partial or stray path, it lowered one by 1.05 eV (75% of those barriers' mean). Of 11 with no barrier, it gave a saddle in one. ", "Energies are electronic ones, extrapolated to no smearing, with no zero-point, thermal or entropy terms and no spin–orbit coupling. They hold for this slab and coverage, and the slab's size wasn't varied for this case."], "doubts": ["Some of these results are doubtful; see the notes after them."], "reacting_bonds": {"mechanism_searched": "The molecule's F goes to Ga. Its H goes to NH. The proton goes by way of a second HF, which takes it and gives up one of its own.", "site_and_mechanism": "over two atoms that aren't bonded", "bonds_to_form": ["Ga85–F145", "F147–H146", "N96–H148"], "bonds_to_break": ["F145–H146", "F147–H148"]}, "outcome": "One saddle was found on the path. After that the atoms had to be dragged into the product's bonding, and fell out of it when they were let go, so the path's end is no minimum. The path's end lies 0.82 eV above the saddle, so the whole step needs more than its barrier. The step's largest rise is from intermediate 1 to the products apart.", "values": [{"quantity": "barrier, for a later part of the step", "definition": "The energy of the saddle less that of the path's start.", "eV": {"r²SCAN+rVV10": 0.04, "HSE06-D3(BJ)": 0.04, "rev-vdW-DF2": 0.04, "RPBE": 0.02}, "agreement": "The slab's 3 methods with dispersion span 0.00 eV.", "zero_point_term_to_add_eV": {"r²SCAN+rVV10": 0.01}}, {"quantity": "saddle's energy from the gas, for a later part of the step", "definition": "The energy of the saddle less that of the reactants apart. It's negative where the saddle lies below the gas's level.", "eV": {"r²SCAN+rVV10": -2.07, "HSE06-D3(BJ)": -1.95, "rev-vdW-DF2": -1.95, "RPBE": -1.35}, "agreement": "The slab's 3 methods with dispersion agree on the sign, and span 0.12 eV, or 6% of r²SCAN+rVV10's value. RPBE, without dispersion, has the same sign as r²SCAN+rVV10.", "zero_point_term_to_add_eV": {"r²SCAN+rVV10": 0.2}}, {"quantity": "largest rise, with further reactions", "definition": "Each method's own largest rise from one state to a later one, between the reactants and the products, among the states that it calculated. In r²SCAN+rVV10 it's from intermediate 1 to the products apart. It isn't that of the equation as written, since other bonds have changed too (in the surface after the step, N96–H120 parted).", "eV": {"r²SCAN+rVV10": 1.76, "HSE06-D3(BJ)": 1.84, "rev-vdW-DF2": 1.8, "RPBE": 1.65}, "agreement": "The slab's 3 methods with dispersion span 0.08 eV, or 5% of r²SCAN+rVV10's value.", "zero_point_term_to_add_eV": {"r²SCAN+rVV10": -0.06}}, {"quantity": "reaction energy, with further reactions", "definition": "The energy of the products apart less that of the reactants apart. It's negative where the step releases energy. The surface after was relaxed from this path's end, and may not be in its lowest form. It isn't that of the equation as written, since other bonds have changed too (in the surface after the step, N96–H120 parted).", "eV": {"r²SCAN+rVV10": -0.46, "HSE06-D3(BJ)": -0.23, "rev-vdW-DF2": -0.29, "RPBE": 0.2}, "agreement": "The slab's 3 methods with dispersion agree on the sign, and span 0.23 eV, or 50% of r²SCAN+rVV10's value. RPBE, without dispersion, has the opposite sign to r²SCAN+rVV10.", "zero_point_term_to_add_eV": {"r²SCAN+rVV10": 0.13}}], "notes": ["Where two minima follow each other on the path, the saddle between them wasn't located. They can differ in conformation or in bonding.", "A separate search over sites and conformers found no product of this equation alone that lies more than 0.05 eV below this path's.", "No rate is given, since the barrier or the vibrations that were calculated don't support one."], "states": {"about": "All of these are r²SCAN+rVV10's, unless a key names another method. An atom's number is its place in the cell, and a bonded neighbour is any atom within about 1.3 times the sum of the covalent radii, which at a saddle can be a mere contact. Energies count from the surface before the step, with any arriving gas far away. An imaginary wavenumber is from DFT's curvature along a direction that the optimiser's model gave, so its size is roughly a lower limit. Stiff vibrations are the harmonic ones above 1300 cm⁻¹, of the atoms around the reacting bonds alone. A slab's gap and edges are those of the whole thin slab at its k-points, surface states and underside included, so they aren't the material's own. Where a molecule has no bound empty level, its LUMO is a state of its box. The dipole is the whole cell's, and is positive where its positive end is on top. Bader's charges are from VASP's smooth valence density, in basins that critic2 found, and in tests lay up to 0.23 e from those of our DFT code (about 6% of Si's, and 10% of H's). ", "in_order": [{"state": "the surface before the step", "is": "a minimum", "stiff_vibrations_per_cm": [1574, 3322, 3341, 3392, 3513], "bonded_neighbours_Å": {"Ga85": "N97 1.89, N79 1.95, N81 1.96, N91 1.96", "N96": "H120 1.03, Ga74 1.94, Ga77 1.94, Ga90 1.96"}, "bader_charges_e": {"Ga85": 1.64, "N96": -1.54}, "gap_eV": {"r²SCAN+rVV10": 2.56, "HSE06-D3(BJ)": 3.57}, "band_edges_from_the_vacuum_eV": {"r²SCAN+rVV10": {"highest_filled": -5.09, "lowest_empty": -2.53}, "HSE06-D3(BJ)": {"highest_filled": -5.74, "lowest_empty": -2.17}}, "dipole_e_Å": 0.31}, {"state": "the first arriving gas", "is": "a molecule of HF", "lengths_Å": {"F145–H146": 0.92}, "stiff_vibrations_per_cm": [4055], "bonded_neighbours_Å": {"F145": "H146 0.92", "H146": "F145 0.92"}, "bader_charges_e": {"F145": -0.77, "H146": 0.77}, "homo_lumo_gap_eV": {"r²SCAN+rVV10": 9.72, "HSE06-D3(BJ)": 10.73}}, {"state": "the second arriving gas", "is": "a molecule of HF", "lengths_Å": {"F147–H148": 0.92}, "stiff_vibrations_per_cm": [4055], "bonded_neighbours_Å": {"F147": "H148 0.92", "H148": "F147 0.92"}, "bader_charges_e": {"F147": -0.77, "H148": 0.77}, "homo_lumo_gap_eV": {"r²SCAN+rVV10": 9.72, "HSE06-D3(BJ)": 10.73}}, {"state": "the path's start", "is": "a minimum", "energy_eV": -2.11, "lengths_Å": {"Ga85–F145": 4.24, "F147–H146": 1.39, "N96–H148": 1.03, "F145–H146": 0.99, "F147–H148": 1.84}, "stiff_vibrations_per_cm": [1357, 1556, 2700, 2868, 3302, 3393, 3439, 3513], "bonded_neighbours_Å": {"Ga85": "N97 1.88, N79 1.95, N81 1.96, N91 1.97", "N96": "H148 1.03, Ga77 1.93, Ga74 1.94, Ga90 1.96", "F145": "H146 0.99", "H146": "F145 0.99", "F147": "none", "H148": "N96 1.03"}, "bader_charges_e": {"Ga85": 1.63, "N96": -1.56, "F145": -0.82, "H146": 0.76, "F147": -0.82, "H148": 0.5, "sum over the atoms from the gas": -0.38}, "gap_eV": {"r²SCAN+rVV10": 2.58, "HSE06-D3(BJ)": 3.59}, "dipole_e_Å": -0.18, "other_bonds_since_the_reactants": "N109–H120 formed, and N96–H120 parted"}, {"state": "the saddle", "is": "a saddle", "energy_eV": -2.07, "lengths_Å": {"Ga85–F145": 3.99, "F147–H146": 1.41, "N96–H148": 1.03, "F145–H146": 0.98, "F147–H148": 1.79}, "angles_deg": {"H146–F145–Ga85": 74, "F145–H146–F147": 175, "H148–F147–H146": 134, "F147–H148–N96": 150}, "stiff_vibrations_per_cm": [1360, 1590, 2734, 2903, 3268, 3398, 3403, 3471], "bonded_neighbours_Å": {"Ga85": "N97 1.88, N79 1.96, N81 1.96, N91 1.97", "N96": "H148 1.03, Ga77 1.92, Ga74 1.93, Ga90 1.96", "F145": "H146 0.98", "H146": "F145 0.98", "F147": "none", "H148": "N96 1.03"}, "bader_charges_e": {"Ga85": 1.63, "N96": -1.56, "F145": -0.82, "H146": 0.76, "F147": -0.82, "H148": 0.51}, "gap_eV": {"r²SCAN+rVV10": 2.58, "HSE06-D3(BJ)": 3.59}, "dipole_e_Å": -0.21, "other_bonds_since_the_reactants": "N109–H120 formed, and N96–H120 parted"}, {"state": "intermediate 1", "is": "a minimum", "energy_eV": -2.22, "lengths_Å": {"Ga85–F145": 3.51, "F147–H146": 1.23, "N96–H148": 1.03, "F145–H146": 1.07, "F147–H148": 1.79}, "stiff_vibrations_per_cm": [1328, 1587, 1772, 2941, 3266, 3275, 3390, 3489], "bonded_neighbours_Å": {"Ga85": "N97 1.88, N79 1.96, N81 1.97, N91 1.97", "N96": "H148 1.03, Ga77 1.93, Ga74 1.93, Ga90 1.96", "F145": "H146 1.07", "H146": "F145 1.07, F147 1.23", "F147": "H146 1.23", "H148": "N96 1.03"}, "bader_charges_e": {"Ga85": 1.63, "N96": -1.57, "F145": -0.82, "H146": 0.75, "F147": -0.81, "H148": 0.51}, "gap_eV": {"r²SCAN+rVV10": 2.58, "HSE06-D3(BJ)": 3.59}, "dipole_e_Å": -0.08, "other_bonds_since_the_reactants": "N109–H120 formed, and N96–H120 parted"}, {"state": "the path's end", "is": "no minimum, but the point to which the atoms were dragged", "energy_eV": -1.25, "lengths_Å": {"Ga85–F145": 2.27, "F147–H146": 0.97, "N96–H148": 1.02, "F145–H146": 1.68, "F147–H148": 2.36}, "other_bonds_since_the_reactants": "N109–H120 formed, and N96–H120 parted"}, {"state": "the surface after the step", "is": "a minimum", "lengths_Å": {"Ga85–F145": 2.14, "N96–H148": 1.02}, "stiff_vibrations_per_cm": [1548, 2962, 3431, 3445, 3473, 3554], "bonded_neighbours_Å": {"Ga85": "N97 1.90, N81 1.97, N91 1.99, N79 2.07, F145 2.14", "N96": "H148 1.02, Ga74 1.95, Ga77 1.95, Ga90 1.98", "F145": "Ga85 2.14, Ga87 2.15", "H148": "N96 1.02"}, "bader_charges_e": {"Ga85": 1.72, "N96": -1.51, "F145": -0.83, "H148": 0.41}, "gap_eV": {"r²SCAN+rVV10": 2.53, "HSE06-D3(BJ)": 3.52}, "band_edges_from_the_vacuum_eV": {"r²SCAN+rVV10": {"highest_filled": -4.75, "lowest_empty": -2.22}, "HSE06-D3(BJ)": {"highest_filled": -5.37, "lowest_empty": -1.84}}, "dipole_e_Å": 0.5, "other_bonds_since_the_reactants": "Ga87–F145 and N109–H120 formed, and N96–H120 parted"}, {"state": "the leaving gas", "is": "a molecule of HF", "lengths_Å": {"F147–H146": 0.92}, "stiff_vibrations_per_cm": [4061], "bonded_neighbours_Å": {"H146": "F147 0.92", "F147": "H146 0.92"}, "bader_charges_e": {"H146": 0.77, "F147": -0.77}, "homo_lumo_gap_eV": {"r²SCAN+rVV10": 9.72, "HSE06-D3(BJ)": 10.73}}]}, "structures": {"about": "Positions in Å of the reacting groups and the atoms that hold them, with the vacuum along +z. The minima and saddles are r²SCAN+rVV10's. The slab is periodic in its plane, so two bonded atoms may be printed a cell apart.", "the path's start": "Ga74 -4.94 9.09 16.62; Ga77 -7.73 7.59 16.63; N79 -3.40 6.26 16.63; N81 -0.61 7.79 16.64; Ga85 -2.29 7.53 17.61; Ga87 0.47 9.08 17.59; Ga90 -5.08 6.00 17.60; N91 -3.22 9.26 17.51; N96 -6.01 7.73 17.49; N97 -1.88 6.86 19.33; F145 -4.30 7.35 21.34; H146 -4.66 8.05 20.74; F147 -5.16 8.95 19.81; H148 -6.03 8.05 18.46", "the saddle": "Ga74 -4.94 9.09 16.63; Ga77 -7.74 7.59 16.63; N79 -3.40 6.26 16.62; N81 -0.61 7.78 16.63; Ga85 -2.29 7.52 17.62; Ga87 0.46 9.08 17.60; Ga90 -5.08 6.01 17.59; N91 -3.21 9.26 17.51; N96 -6.01 7.73 17.48; N97 -1.87 6.81 19.31; F145 -3.49 8.27 21.34; H146 -4.24 8.53 20.76; F147 -5.23 8.89 19.83; H148 -6.03 8.04 18.46", "the surface after the step": "Ga74 -4.96 9.10 16.60; Ga77 -7.77 7.62 16.61; N79 -3.39 6.30 16.65; N81 -0.59 7.77 16.69; Ga85 -2.22 7.58 17.78; Ga87 0.42 9.05 17.77; Ga90 -5.07 6.03 17.58; N91 -3.27 9.25 17.47; N96 -6.04 7.75 17.50; N97 -2.04 6.46 19.30; F145 -1.27 8.97 19.10; H148 -6.19 8.03 18.47"}, "notes_on_the_results": {"doubts": ["At the path's start F147–H148 parted already. No saddle was located for that, and one may lie higher.", "By the path's start, N96–H120 parted too. The equation doesn't show that, and the energies include it.", "At the saddle none of the step's own bonds is clearly forming or breaking: each is either well beyond a bond's length or little changed by the unstable mode, in which F145 moves most. So it's either a very loose saddle or that of another motion on the way, such as a group's turning. Values that rest on it are this path's, and a better path may lie lower."]}, "run_times": ["search for the step's paths with the learned potential PET-MAD and D3(BJ) (148 atoms): 9,234 s on 16 vCPUs (AMD EPYC).", "starts for a second search with the learned potential PET-MAD and D3(BJ) (148 atoms): 544 s on 8 vCPUs (AMD EPYC).", "searches for saddles and their ends with a learned potential, and not DFT (148 atoms): 209 s on one shared H100.", "r²SCAN+rVV10 relaxation in VASP, with the learned potential PET-MAD choosing the steps (144 atoms): 1,279 s on 16 vCPUs (AMD EPYC).", "r²SCAN+rVV10 single point in VASP, after a rough start in RPBE, 13 runs (144 to 148 atoms): 289 to 585 s each on 32 vCPUs (AMD EPYC, Intel Xeon).", "r²SCAN+rVV10 relaxation of a molecule in VASP, with the learned potential PET-MAD choosing the steps, 2 runs (2 atoms): 76 to 112 s each on 8 vCPUs (AMD EPYC).", "r²SCAN+rVV10 single point of a molecule in VASP, after a rough start in RPBE, 2 runs (2 atoms): 94 to 103 s each on 8 vCPUs (AMD EPYC).", "r²SCAN+rVV10 search for saddles and their ends in VASP, with the learned potential PET-MAD choosing the steps (148 atoms): 20,784 s on 32 vCPUs (Intel Xeon).", "search for the lowest product with the learned potential PET-MAD and D3(BJ), 2 runs (146 to 148 atoms): 443 to 465 s each on 16 vCPUs (AMD EPYC, Intel Xeon).", "first guesses at the step's saddles with the learned potential PET-MAD and D3(BJ) (146 atoms): 314 s on 16 vCPUs (AMD EPYC).", "relaxations with a learned potential, and not DFT (146 atoms): 54 s on one shared H100.", "checks of the proposed structures with the learned potential PET-MAD and D3(BJ) (146 atoms): 28 s on 8 vCPUs (AMD EPYC).", "r²SCAN+rVV10 relaxation in VASP, with the learned potential PET-MAD choosing the steps, 8 runs (146 atoms): 538 to 1,825 s each on 32 vCPUs (AMD EPYC, Intel Xeon).", "rev-vdW-DF2 single point of a molecule in VASP, after a rough start in RPBE, 2 runs (2 atoms): 28 to 34 s each on 8 vCPUs (AMD EPYC).", "RPBE single point of a molecule in VASP, after a rough start in RPBE, 2 runs (2 atoms): 17 to 20 s each on 8 vCPUs (AMD EPYC).", "HSE06-D3(BJ) single point of a molecule in VASP, after a rough start in RPBE, 2 runs (2 atoms): 24 to 30 s each on 8 vCPUs (AMD EPYC).", "rev-vdW-DF2 single point in VASP, after a rough start in RPBE, 5 runs (144 to 148 atoms): 226 to 498 s each on 16 vCPUs (AMD EPYC, Intel Xeon).", "RPBE single point in VASP, after a rough start in RPBE, 5 runs (144 to 148 atoms): 202 to 363 s each on 16 vCPUs (AMD EPYC, Intel Xeon).", "HSE06-D3(BJ) single point in VASP, after a rough start in RPBE, 5 runs (144 to 148 atoms): 571 to 1,024 s each on 32 vCPUs (AMD EPYC, Intel Xeon).", "r²SCAN+rVV10 force constants by finite differences in VASP, 5 runs (144 to 148 atoms): 9,658 to 13,828 s each on 32 vCPUs (AMD EPYC, Intel Xeon).", "r²SCAN+rVV10 force constants by finite differences in VASP, 2 runs (2 atoms): 233 to 263 s each on 8 vCPUs (AMD EPYC)."]}